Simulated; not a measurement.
{"formula": "LiCuU2O2Se2", "space_group": "P-4m2", "property": "magnetic ordering temperature, exchange couplings and magnons", "method": {"name": "r²SCAN fit to collinear orders' energies, with a classical Monte Carlo", "program": "The DFT code and UppASD 6.0.2", "known_error": "Our tests had too few crystals with such spins to give its error."}, "notes": ["The couplings are from the energies of collinear orders, with the relaxed crystal held. 15 runs were made, in cells of up to 32 atoms. The k-meshes have 32 to 128 points.", "The Curie–Weiss temperature is much rougher than an ordering temperature, and can have the wrong sign where couplings compete.", "With the same couplings, quantum spins S would have mean-field and Curie–Weiss temperatures (S + 1)/S times as large as these classical ones.", "The remaining notes are on the crystal's structure and ground state.", "A partly filled 5f shell has several states in r²SCAN, and a calculation can end in one that is up to 0.1 eV per atom above the lowest, with another gap and another ranking of the magnetic orders.", "The ground state's moments on uranium are the spins alone, without the orbital moments that spin–orbit coupling brings. The real moments on uranium, and their order, may be quite different, or they may vanish.", "r²SCAN puts the filled 5f levels of uranium too high and the empty ones too low, so the real gap may be much wider than r²SCAN's.", "With spin–orbit coupling a gap in r²SCAN is usually too narrow, so it needn't be nearer the real one than the gap without.", "r²SCAN can choose the wrong magnetic order, or give one to a crystal that really has none."], "caution": "Some of these results are doubtful; see the notes after them.", "structure": {"cell": {"a": 3.971, "c": 8.787}, "sites": [["Li", "1a", 0, 0, 0], ["Cu", "1b", 0.5, 0.5, 0], ["U", "2g", 0, 0.5, 0.3553], ["O", "1c", 0.5, 0.5, 0.5], ["O", "1d", 0, 0, 0.5], ["Se", "2g", 0, 0.5, 0.8273]], "relaxed_in": "r²SCAN", "starting_structure": "a calculated one from the Open Quantum Materials Database"}, "values": {"neel_temperature_K": null}, "ground_state": {"method": "r²SCAN", "program": "dft", "energy_above_hull_meV_per_atom": 123, "magnetic_order": "antiferromagnetic"}, "notes_on_the_results": {"notes": ["Those differ slightly, which adds to the error of any difference between the runs, and can by itself fail a check.", "The fit is too poor for any of the figures below to be given as a value. Such a misfit comes from couplings of more than two spins, from orbitals that are filled differently in different orders, or from longer couplings than could be fitted.", "They are fitted to E = −Σ J e·e over pairs of unit vectors, so a positive J favours parallel spins. There are 6 couplings, out to 6.8 Å, which take in those of longer bonds. Of the couplings, 2 are too small to tell from none, and taken as none. The fit misses the energies by 3.8 meV per spin, where those energies span 48 meV per spin. The spins are U 3.0 μB, by the orders' net moments. Spin–orbit coupling is left out, and the functional describes the f moments of U badly, so what follows may be far from the truth.", "The chief couplings in meV, each with the first atom's number of such neighbours and how their spins lie: U–U +3.6 (4 at 3.79 Å, half opposed), −14.9 (2 at 3.97 Å, opposed), +8.9 (2 at 3.97 Å, parallel), +3.6 (4 at 5.62 Å, opposed).", "All of one atom's couplings add up to: U +33.0 meV. In such a sum each counts as positive where it favours this order. In the model, parallel spins lie 8.0 meV per spin above this order, with the structure held.", "In the model this order is stable against every small turn, so no spiral, canting or other order lies lower.", "In a classical Monte Carlo (UppASD) it orders at 27 K, against 128 K in mean field. In one direction its order has next to no stiffness, since its layers or chains are hardly coupled or since couplings cancel, and a lone layer or chain of such spins never quite orders. So the Monte Carlo's figure is only an estimate: the temperature at which the order spreads across the finite sample that was simulated, or across one of its layers. Whether and where the real crystal orders would depend on its anisotropy and on quantum fluctuations, which are left out. Couplings that oppose this order cancel 40% of those that favour it. The Monte Carlo's figure is sensitive to errors in that share. The Curie–Weiss temperature is +66 K for these classical spins.", "Magnons, by UppASD's linear spin-wave theory without anisotropy: their band is 34 meV wide, and the lowest branch's long waves travel at up to 2.4 km/s. Another branch, with little or no gap, reaches 6.0 km/s, by the same theory in our own scripts. The second is taken as the magnons' speed.", "The remaining notes are on the crystal's structure and ground state.", "The ground state's band edges weren't searched for again with spin–orbit coupling, so its gap with that may be too wide."]}, "run_times": {"this_property": ["r²SCAN single point, 7 runs (32 atoms, spin-polarised): from 35 s (32 k-points) to 2.1 min (36 k-points) on 16 vCPUs (Intel Xeon), summing to 9.2 min.", "r²SCAN single point, 7 runs (spin-polarised): from 84 s (8 atoms, 128 k-points) to 4.7 min (16 atoms, 64 k-points) on 4 vCPUs (Intel Xeon), summing to 20 min.", "r²SCAN single point (32 atoms, 36 k-points, spin-polarised): 1.8 min on 16 vCPUs (AMD EPYC).", "UppASD, classical Heisenberg Monte Carlo temperature scan with the model's ground state and spin waves (8 spins and 48 couplings per cell, supercells of some thousands of spins): 53 s on 16 vCPUs (AMD EPYC).", "Together these used 4.5 vCPU-hours."]}}